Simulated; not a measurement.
{"formula": "AgCuGa2O4", "space_group": "P-6m2", "property": "surface energy and band edges", "of": {"face": "(1 0 -1 0)", "terminations": ["CuO2, with 2 Ga at 0.86 Å beneath it as cut", "AgO2, with 2 Ga at 0.86 Å beneath it as cut"]}, "method": {"name": "r²SCAN on a slab, with HSE06 for the band edges that are marked so", "program": "dft", "known_error": "In our tests on ten faces, ionisation energies were on average 0.4 eV off in HSE06 and 0.8 in r²SCAN, and up to 1.1 and 1.7 too low (MgO), and seven faces' affinities 0.3 and 0.4 eV off on average, and up to 0.9 and 1.2; the surface energy is untested."}, "notes": ["The band edges are the crystal's own, and leave out the face's states in the gap, which either side may hold.", "The cut breaks 11.3 Ga–O (1.99 Å) bonds per nm², besides 5.6 Ag–Ag (2.98 Å) contacts, for the two new faces together.", "The slab's two sides differ, so its energy and stress are their means, and any pair of numbers is in the order of the terminations.", "The slab is bare and stoichiometric. A learned potential (PET-OMat) chose its cut and starting positions, from which r²SCAN relaxed it, with its middle held. A reconstruction may have been missed.", "The remaining notes are on the crystal's structure and ground state.", "r²SCAN binds monovalent Cu in oxides too weakly against divalent Cu and the metal, by about 0.1 eV for each Cu atom in our test against measurement. So it makes Cu₂O unstable against CuO and Cu, though the real one is stable.", "r²SCAN puts Cu's and Ag's filled d levels too high, so such a compound's gap is typically 0.8 to 1.5 eV too narrow, and can close."], "structure": {"cell": {"a": 2.976, "c": 11.924}, "sites": [["Ag", "1a", 0, 0, 0], ["Cu", "1d", "1/3", "2/3", 0.5], ["Ga", "2i", "2/3", "1/3", 0.2605], ["O", "2g", 0, 0, 0.1763], ["O", "2h", "1/3", "2/3", 0.3449]], "relaxed_in": "r²SCAN", "starting_structure": "a calculated one from the Open Quantum Materials Database", "slab": {"atoms": 48, "thickness_A": 15.5, "surface_cell": {"a": 2.98, "b": 11.92, "gamma": 90.0}}}, "values": {"mean_surface_energy_J_per_m2": 0.88, "ionisation_energy_eV": [5.14, 4.97], "electron_affinity_eV": [4.54, 4.37], "ionisation_energy_hse06_eV": [5.84, 5.63], "electron_affinity_hse06_eV": [4.2, 3.99], "filled_surface_states_above_valence_top_eV": 0.21, "mean_tensile_surface_stress_averaged_over_directions_N_per_m": 1.7, "outer_atoms_move_out_from_slab_middle_A": [{"Cu": -0.08, "O": -0.02}, {"Ag": 0.04, "O": -0.02}]}, "ground_state": {"method": "r²SCAN", "program": "dft", "energy_above_hull_meV_per_atom": 31, "magnetic_order": "none"}, "run_times": {"this_property": ["The learned potential PET-OMat, first guess at the structure, which DFT may not use (8 atoms): 8 s on 4 vCPUs (Intel Xeon).", "The learned potential PET-OMat, screening and relaxations of candidate slabs, 3 runs (at most 128 atoms): from 46 s (1 face) to 5.2 min (13 faces) on 16 vCPUs (Intel Xeon), summing to 7.8 min.", "r²SCAN single point, 15 runs: from 25 s (48 atoms, 30 k-points, cell with vacuum) to 11 min (112 atoms, 50 k-points, cell with vacuum) on 16 vCPUs (AMD EPYC), summing to 35 min.", "r²SCAN single point, 7 runs: from 23 s (8 atoms, 420 k-points) to 3.4 min (8 atoms, 2,470 k-points) on 4 vCPUs (AMD EPYC), summing to 7.3 min.", "r²SCAN relaxation in a fixed cell, 6 runs (cell with vacuum): from 32 s (32 atoms, 16 k-points, 4 steps) to 1.9 min (112 atoms, 8 k-points, 5 steps) on 16 vCPUs (AMD EPYC), summing to 6.4 min.", "r²SCAN single point with band energies, 3 runs (cell with vacuum): from 60 s (48 atoms, 30 k-points, bands at 27 k-points) to 7.4 min (112 atoms, 15 k-points, bands at 22 k-points) on 16 vCPUs (AMD EPYC), summing to 12 min.", "r²SCAN single point with band energies, 2 runs (8 atoms, bands at 1 k-point): 9 s (243 k-points) and 9 s (300 k-points) on 4 vCPUs (AMD EPYC).", "HSE06 single point with band energies (8 atoms, 243 k-points, bands at 4 k-points): 34 s on 16 vCPUs (AMD EPYC).", "HSE06 single point, 2 runs (cell with vacuum): 9.7 min (32 atoms, 12 k-points) and 40 min (56 atoms, 8 k-points) on 16 vCPUs (AMD EPYC).", "HSE06 single point (80 atoms, 6 k-points, cell with vacuum): 48 min on 32 vCPUs (AMD EPYC).", "Together these used 56 vCPU-hours.", "These runs were for 4 cuts of its faces together."]}}